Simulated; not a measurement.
{"material": "Pb(111) on Ta₂Si(101) (CuAl₂ structure)", "family": "metal films on silicides and a germanide", "design": {"metal": "Pb(111)", "substrate": "Ta2Si(101)"}, "interface": "Pb(111) on Ta₂Si(101) (CuAl₂ structure)", "metal_structure": "fcc", "model": "A clean film on a clean face, at 0 K. It is strained to a common cell with at least six of its atoms to a layer, and never to a smaller one or a multiple of that, even where the two lattices match, so it usually meets the face at many different sites. The work of adhesion is the work to part them, or twice the metal's surface energy if that is less. The contact angle follows from it by the Young–Dupré equation.", "method": "r²SCAN+rVV10 with PAW at 450 eV, in the DFT code. The learned potential PET-MAD searched for the face's reconstruction and the film's placing, and DFT relaxed the lowest that it found, with the ceramic's lower half held and the film's outer layers rigid. There is no dipole correction. Each material's crystal and surface energy, and an insulator's band edges, were calculated once beforehand, and aren't among this design's timed runs.", "check_against_measurements": {"summary": "No measurement of wetting was found for these crystals, so the values are unchecked. On insulating oxides and halides, the same method's changes were 0.73 J/m² off, against 0.84 for predicting none.", "properties": {}}, "work_of_adhesion_J_per_m2": 0.93, "work_to_part_J_per_m2": 1.91, "work_to_part_before_sides_relax_J_per_m2": 2.51, "work_to_part_by_PET_MAD_J_per_m2": 1.67, "given_back_as_sides_relax_J_per_m2": {"film": 0.45, "ceramic": 0.15}, "contact_angle_degrees": 0, "metal_surface_energy_J_per_m2": 0.47, "ceramic_surface_energy_mean_of_both_faces_J_per_m2": 3.06, "first_layer_above_highest_ceramic_atom_angstrom": 2.16, "first_layer_to_nearest_ceramic_atom": {"Pb–Ta": {"least_angstrom": 2.86, "mean_angstrom": 3.02, "film_atoms": 7, "film_atoms_near_the_least": 6, "near_means_within_angstrom": 0.35}, "Pb–Si": {"least_angstrom": 2.79, "mean_angstrom": 3.12, "film_atoms": 7, "film_atoms_near_the_least": 5, "near_means_within_angstrom": 0.35}}, "in_the_top_angstrom_of_a_cell_of_the_bare_face": "1 Si and 2 Ta", "area_angstrom2": 73.4, "film_principal_strains": [0.0141, -0.0269], "angle_as_laid_between_film_shortest_in_plane_bond_and_face_shortest_repeat_degrees": 23.3, "k_mesh": [4, 2, 1], "crystals": ["Ta₂Si is indexed in I4/mcm, with a = 6.153 Å, c = 5.041 Å, as DFT relaxed it. It started from the Materials Project's entry mp-2783, which PET-MAD relaxed first."], "structure_relaxed_by_PET_MAD": {"cell_angstrom": [[3.765, 4.867, 0.0], [-7.555, 9.734, 0.0], [0.0, 0.0, 32.47]], "elements": ["Ta", "Ta", "Ta", "Si", "Si", "Si", "Ta", "Ta", "Ta", "Ta", "Ta", "Ta", "Si", "Si", "Si", "Ta", "Ta", "Ta", "Ta", "Ta", "Ta", "Si", "Si", "Si", "Ta", "Ta", "Ta", "Ta", "Ta", "Ta", "Si", "Si", "Si", "Ta", "Ta", "Ta", "Ta", "Ta", "Ta", "Si", "Si", "Si", "Ta", "Ta", "Ta", "Ta", "Ta", "Ta", "Si", "Si", "Si", "Ta", "Ta", "Ta", "Pb", "Pb", "Pb", "Pb", "Pb", "Pb", "Pb", "Pb", "Pb", "Pb", "Pb", "Pb", "Pb", "Pb", "Pb", "Pb", "Pb", "Pb", "Pb", "Pb", "Pb", "Pb", "Pb", "Pb", "Pb", "Pb", "Pb", "Pb"], "positions_angstrom": [[-0.745, 3.185, 5.583], [-2.009, 8.052, 5.583], [-3.272, 12.919, 5.583], [1.822, 2.457, 5.5], [0.559, 7.324, 5.5], [-4.469, 7.324, 5.5], [-4.404, 9.945, 6.112], [1.888, 5.078, 6.112], [-3.141, 5.078, 6.112], [0.558, 0.839, 7.254], [-0.705, 5.706, 7.254], [-1.968, 10.573, 7.254], [0.638, 3.444, 7.668], [-0.626, 8.31, 7.668], [-5.654, 8.31, 7.668], [-4.429, 12.487, 7.96], [-1.903, 2.754, 7.96], [-3.166, 7.62, 7.96], [-4.438, 9.974, 9.278], [1.854, 5.107, 9.278], [-3.175, 5.107, 9.278], [-0.665, 4.405, 9.57], [-1.928, 9.272, 9.57], [-6.957, 9.272, 9.57], [0.628, 2.134, 9.935], [-0.636, 7.001, 9.935], [-1.899, 11.867, 9.935], [-4.49, 12.484, 11.189], [-1.958, 2.744, 11.189], [-3.222, 7.614, 11.173], [-3.168, 10.226, 11.543], [3.125, 5.351, 11.568], [-1.9, 5.347, 11.556], [0.608, 4.633, 11.912], [-0.656, 9.51, 11.893], [-5.681, 9.512, 11.905], [0.628, 2.139, 13.169], [-0.636, 7.015, 13.128], [-1.904, 11.878, 13.144], [-4.417, 11.19, 13.483], [1.859, 6.309, 13.492], [-3.157, 6.318, 13.463], [-4.365, 13.79, 13.866], [-1.801, 4.067, 13.861], [-3.057, 8.936, 13.81], [0.619, 4.661, 15.14], [-0.654, 9.593, 15.092], [-5.683, 9.556, 15.04], [-5.598, 12.116, 15.492], [0.654, 7.284, 15.407], [-4.334, 7.357, 15.41], [-3.017, 11.277, 15.684], [-0.562, 1.695, 15.689], [-1.829, 6.637, 15.666], [-0.683, 11.495, 18.07], [1.973, 13.452, 17.813], [1.894, 9.092, 17.248], [-3.833, 13.738, 17.344], [-0.756, 15.008, 18.014], [-2.89, 20.586, 18.022], [-3.139, 17.203, 18.264], [-0.791, 12.42, 21.324], [-1.287, 8.874, 20.93], [1.897, 10.324, 21.193], [-3.507, 14.403, 20.827], [-0.249, 15.846, 21.112], [-6.149, 16.566, 21.222], [-2.93, 17.983, 21.288], [0.417, 13.906, 24.11], [-0.117, 10.43, 24.11], [-0.651, 6.954, 24.11], [-2.279, 15.992, 24.11], [-2.814, 12.516, 24.11], [-4.976, 18.078, 24.11], [-5.51, 14.602, 24.11], [-2.093, 10.662, 26.97], [1.138, 12.052, 26.97], [0.604, 8.576, 26.97], [-4.789, 12.748, 26.97], [-1.559, 14.138, 26.97], [-3.721, 19.7, 26.97], [-4.255, 16.224, 26.97]]}, "structure_relaxed_by_DFT": {"cell_angstrom": [[3.765, 4.867, 0.0], [-7.555, 9.734, 0.0], [0.0, 0.0, 32.47]], "elements": ["Ta", "Ta", "Ta", "Si", "Si", "Si", "Ta", "Ta", "Ta", "Ta", "Ta", "Ta", "Si", "Si", "Si", "Ta", "Ta", "Ta", "Ta", "Ta", "Ta", "Si", "Si", "Si", "Ta", "Ta", "Ta", "Ta", "Ta", "Ta", "Si", "Si", "Si", "Ta", "Ta", "Ta", "Ta", "Ta", "Ta", "Si", "Si", "Si", "Ta", "Ta", "Ta", "Ta", "Ta", "Ta", "Si", "Si", "Si", "Ta", "Ta", "Ta", "Pb", "Pb", "Pb", "Pb", "Pb", "Pb", "Pb", "Pb", "Pb", "Pb", "Pb", "Pb", "Pb", "Pb", "Pb", "Pb", "Pb", "Pb", "Pb", "Pb", "Pb", "Pb", "Pb", "Pb", "Pb", "Pb", "Pb", "Pb"], "positions_angstrom": [[-0.745, 3.185, 5.583], [-2.009, 8.052, 5.583], [-3.272, 12.919, 5.583], [1.822, 2.457, 5.5], [0.559, 7.324, 5.5], [-4.469, 7.324, 5.5], [-4.404, 9.945, 6.112], [1.888, 5.078, 6.112], [-3.141, 5.078, 6.112], [0.558, 0.839, 7.254], [-0.705, 5.706, 7.254], [-1.968, 10.573, 7.254], [0.638, 3.444, 7.668], [-0.626, 8.31, 7.668], [-5.654, 8.31, 7.668], [-4.429, 12.487, 7.96], [-1.903, 2.754, 7.96], [-3.166, 7.62, 7.96], [-4.438, 9.974, 9.278], [1.854, 5.107, 9.278], [-3.175, 5.107, 9.278], [-0.665, 4.405, 9.57], [-1.928, 9.272, 9.57], [-6.957, 9.272, 9.57], [0.628, 2.134, 9.935], [-0.636, 7.001, 9.935], [-1.899, 11.867, 9.935], [-4.463, 12.495, 11.207], [-1.928, 2.757, 11.203], [-3.195, 7.628, 11.198], [-3.177, 10.23, 11.55], [3.116, 5.356, 11.565], [-1.915, 5.351, 11.555], [0.598, 4.665, 11.882], [-0.667, 9.546, 11.88], [-5.688, 9.541, 11.876], [0.575, 2.139, 13.17], [-0.681, 7.012, 13.128], [-1.947, 11.88, 13.156], [-4.466, 11.21, 13.482], [1.815, 6.324, 13.496], [-3.205, 6.336, 13.477], [-4.418, 13.805, 13.863], [-1.87, 4.069, 13.849], [-3.12, 8.95, 13.829], [0.583, 4.687, 15.15], [-0.685, 9.6, 15.132], [-5.702, 9.585, 15.065], [-5.664, 12.144, 15.491], [0.594, 7.305, 15.434], [-4.398, 7.375, 15.442], [-3.09, 11.312, 15.664], [-0.611, 1.719, 15.683], [-1.88, 6.678, 15.639], [-0.9, 11.393, 18.086], [1.946, 13.277, 17.926], [1.849, 9.161, 17.226], [-3.848, 13.739, 17.32], [-0.741, 15.026, 17.998], [-2.732, 20.492, 18.044], [-3.229, 17.176, 18.274], [-0.806, 12.408, 21.292], [-1.285, 8.849, 21.029], [1.882, 10.288, 21.105], [-3.486, 14.353, 20.72], [-0.295, 15.84, 21.059], [-6.081, 16.559, 21.174], [-2.898, 17.986, 21.268], [0.431, 13.955, 23.974], [-0.104, 10.479, 23.974], [-0.638, 7.003, 23.974], [-2.266, 16.041, 23.974], [-2.8, 12.565, 23.974], [-4.962, 18.127, 23.974], [-5.496, 14.651, 23.974], [-2.079, 10.711, 26.834], [1.151, 12.101, 26.834], [0.617, 8.625, 26.834], [-4.776, 12.797, 26.834], [-1.545, 14.187, 26.834], [-3.707, 19.749, 26.834], [-4.241, 16.273, 26.834]]}, "work_of_adhesion_is_capped": "The calculated work to part is larger than the metal's own work of cohesion, so the work of adhesion is the latter. The work to part is the interface's, and a margin of under about 0.1 J/m² doesn't settle which would break first.", "run_times": ["search of a film's placings with PET-MAD (82 atoms): 69 s on 16 vCPUs (AMD EPYC).", "r²SCAN+rVV10 relaxation of a slab, 5 runs (28 to 82 atoms): 48 to 527 s each on 16 vCPUs (AMD EPYC, Intel Xeon)."]}